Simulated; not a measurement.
{"series": "A free film of Hf0.5Zr0.5O2 with faces that come from the fluorite cube's {100}, 6 layers of cations thick, at its crystal's own lattice, with 2 × (O replaced by 2 F) on each face of the cell", "what_changes": "the phase and its face", "about": "These values are gathered from the members' own records, and the series may have further members that aren't given here. A pair of members is compared in the methods that have both. The methods disagree on it if two put it in opposite orders, each by more than any stated margin, and it's otherwise too close to tell if one is within that margin. Signs are counted likewise. A percentage is null where the mean size is within the margin. Agreement between methods doesn't show that they're right.", "quantities": [{"quantity": "the mean surface energy of its two faces, against free HF and H2O at 0 K, in J/m²", "methods_and_checks": ["Single points, in VASP unless another code is named, on r²SCAN+rVV10 structures that the learned potential PET-MAD searched, at 0 K with static nuclei. One-shot HSE06 is HSE06's energy and levels on r²SCAN+rVV10's orbitals, without self-consistency. It hasn't been checked against measurements. A search with twice the effort, from another seed, found a lower form, by over 0.02 J/m², in 3 of 34 films with an ending or moved ions that keep their phase. The largest gain was 0.09 J/m², or 8% of their mean surface energy. The records give the forms so found, but a film with no such start may have missed as much."], "members": [{"member": "antipolar orthorhombic (Pbca), (100)", "note": "It lies on another cut of the crystal than the one that breaks the fewest bonds, on which it ended higher or left its phase. Like films may lie on either cut, and a difference between them can be mainly due to that. The bare film that its change counts from lies on another cut of the crystal, so that change includes rearranging the film from one cut to the other. The bare film that its change counts from is only metastable, 0.36 J/m² over one that has left the phase, in r²SCAN+rVV10.", "r²SCAN+rVV10": -1.283, "r²SCAN": -1.435, "PBEsol": -1.183, "LDA": -1.337, "one-shot HSE06": -1.289, "HSE06": -1.293}, {"member": "monoclinic (P2₁/c), (001)", "r²SCAN+rVV10": -0.957, "r²SCAN": -1.098, "PBEsol": -0.908, "LDA": -1.031, "one-shot HSE06": -0.97, "HSE06": -0.974}, {"member": "monoclinic (P2₁/c), (010)", "r²SCAN+rVV10": -1.071, "r²SCAN": -1.203, "PBEsol": -0.991, "LDA": -1.133, "one-shot HSE06": -1.053, "HSE06": -1.059}, {"member": "monoclinic (P2₁/c), (100)", "note": "It lies on another cut of the crystal than the one that breaks the fewest bonds, on which it ended higher or left its phase. Like films may lie on either cut, and a difference between them can be mainly due to that. The bare film that its change counts from lies on another cut of the crystal, so that change includes rearranging the film from one cut to the other.", "r²SCAN+rVV10": -1.327, "r²SCAN": -1.471, "PBEsol": -1.231, "LDA": -1.371, "one-shot HSE06": -1.344, "HSE06": -1.348}, {"member": "polar orthorhombic (Pca2₁), (001)", "note": "It has left its phase, as it was cut, and its middle fits the monoclinic (P2₁/c) crystal."}, {"member": "polar orthorhombic (Pca2₁), (010)", "note": "It lies on another cut of the crystal than the one that breaks the fewest bonds, on which it ended higher or left its phase. Like films may lie on either cut, and a difference between them can be mainly due to that. The bare film that its change counts from lies on another cut of the crystal, so that change includes rearranging the film from one cut to the other. The bare film that its change counts from is only metastable, 0.40 J/m² over one that has left the phase, in r²SCAN+rVV10.", "r²SCAN+rVV10": -1.316, "r²SCAN": -1.463, "PBEsol": -1.211, "LDA": -1.365, "one-shot HSE06": -1.314, "HSE06": -1.317}, {"member": "polar orthorhombic (Pca2₁), (100)", "note": "The bare film that its change counts from is only metastable, 0.04 J/m² over one that has left the phase, in r²SCAN+rVV10.", "r²SCAN+rVV10": -1.089, "r²SCAN": -1.237, "PBEsol": -1.025, "LDA": -1.154, "one-shot HSE06": -1.088, "HSE06": -1.093}, {"member": "tetragonal (P4₂/nmc), (001)", "note": "A film that we count as having left this phase is 0.41 J/m² lower in r²SCAN+rVV10. Any faces with which it leaves its phase are passed over, so its faces needn't be those that it has at other thicknesses. The bare film that its change counts from is only metastable, 0.13 J/m² over one that has left the phase, in r²SCAN+rVV10.", "r²SCAN+rVV10": -0.881, "r²SCAN": -1.016, "PBEsol": -0.788, "LDA": -1.026, "one-shot HSE06": -0.831, "HSE06": -0.838}, {"member": "tetragonal (P4₂/nmc), (110)", "note": "A film that we count as having left this phase is 0.22 J/m² lower in r²SCAN+rVV10. Any faces with which it leaves its phase are passed over, so its faces needn't be those that it has at other thicknesses. The bare film that its change counts from is only metastable, 0.64 J/m² over one that has left the phase, in r²SCAN+rVV10.", "r²SCAN+rVV10": -1.367, "r²SCAN": -1.516, "PBEsol": -1.253, "LDA": -1.408, "one-shot HSE06": -1.362, "HSE06": -1.364}], "agreement": {"margin": 0.02, "all methods": {"on_each_member's_sign": {"agree": 8, "disagree": 0}, "on_each_pair's_order": {"agree": 24, "disagree": 0, "too_close_to_tell": 4}}, "r²SCAN against r²SCAN+rVV10": {"on_each_member's_sign": {"agree": 8, "disagree": 0}, "on_each_pair's_order": {"agree": 26, "disagree": 0, "too_close_to_tell": 2}, "mean_difference": -0.144, "mean_absolute_difference_as_percent_of_the_mean_size": 12.4, "mean_absolute_difference_in_changes_between_members_as_percent_of_their_mean_size": 3.8}, "PBEsol against r²SCAN+rVV10": {"on_each_member's_sign": {"agree": 8, "disagree": 0}, "on_each_pair's_order": {"agree": 26, "disagree": 0, "too_close_to_tell": 2}, "mean_difference": 0.0876, "mean_absolute_difference_as_percent_of_the_mean_size": 7.5, "mean_absolute_difference_in_changes_between_members_as_percent_of_their_mean_size": 11.7}, "LDA against r²SCAN+rVV10": {"on_each_member's_sign": {"agree": 8, "disagree": 0}, "on_each_pair's_order": {"agree": 25, "disagree": 0, "too_close_to_tell": 3}, "mean_difference": -0.0667, "mean_absolute_difference_as_percent_of_the_mean_size": 5.7, "mean_absolute_difference_in_changes_between_members_as_percent_of_their_mean_size": 15.1}, "one-shot HSE06 against r²SCAN+rVV10": {"on_each_member's_sign": {"agree": 8, "disagree": 0}, "on_each_pair's_order": {"agree": 25, "disagree": 0, "too_close_to_tell": 3}, "mean_difference": 0.005, "mean_absolute_difference_as_percent_of_the_mean_size": 1.2, "mean_absolute_difference_in_changes_between_members_as_percent_of_their_mean_size": 10.6}, "HSE06 against r²SCAN+rVV10": {"on_each_member's_sign": {"agree": 8, "disagree": 0}, "on_each_pair's_order": {"agree": 25, "disagree": 0, "too_close_to_tell": 3}, "mean_difference": 0.000625, "mean_absolute_difference_as_percent_of_the_mean_size": 1.2, "mean_absolute_difference_in_changes_between_members_as_percent_of_their_mean_size": 10.3}}}, {"quantity": "the film's energy over the compound's usual crystal, against free HF and H2O at 0 K, in meV per cation", "methods_and_checks": ["Single points, in VASP unless another code is named, on r²SCAN+rVV10 structures that the learned potential PET-MAD searched, at 0 K with static nuclei. One-shot HSE06 is HSE06's energy and levels on r²SCAN+rVV10's orbitals, without self-consistency. It hasn't been checked against measurements. A search with twice the effort, from another seed, found a lower form, by over 0.02 J/m², in 3 of 34 films with an ending or moved ions that keep their phase. The largest gain was 0.09 J/m², or 8% of their mean surface energy. The records give the forms so found, but a film with no such start may have missed as much."], "members": [{"member": "antipolar orthorhombic (Pbca), (100)", "note": "It lies on another cut of the crystal than the one that breaks the fewest bonds, on which it ended higher or left its phase. Like films may lie on either cut, and a difference between them can be mainly due to that. The bare film that its change counts from lies on another cut of the crystal, so that change includes rearranging the film from one cut to the other. The bare film that its change counts from is only metastable, 0.36 J/m² over one that has left the phase, in r²SCAN+rVV10.", "r²SCAN+rVV10": -332.4, "r²SCAN": -355.1, "PBEsol": -285.5, "LDA": -342.1, "one-shot HSE06": -301.0, "HSE06": -301.4}, {"member": "monoclinic (P2₁/c), (001)", "r²SCAN+rVV10": -264.4, "r²SCAN": -303.5, "PBEsol": -251.1, "LDA": -285.1, "one-shot HSE06": -268.3, "HSE06": -269.6}, {"member": "monoclinic (P2₁/c), (010)", "r²SCAN+rVV10": -295.9, "r²SCAN": -332.3, "PBEsol": -273.7, "LDA": -313.0, "one-shot HSE06": -291.0, "HSE06": -292.5}, {"member": "monoclinic (P2₁/c), (100)", "note": "It lies on another cut of the crystal than the one that breaks the fewest bonds, on which it ended higher or left its phase. Like films may lie on either cut, and a difference between them can be mainly due to that. The bare film that its change counts from lies on another cut of the crystal, so that change includes rearranging the film from one cut to the other.", "r²SCAN+rVV10": -378.8, "r²SCAN": -420.0, "PBEsol": -351.5, "LDA": -391.3, "one-shot HSE06": -383.6, "HSE06": -384.8}, {"member": "polar orthorhombic (Pca2₁), (001)", "note": "It has left its phase, as it was cut, and its middle fits the monoclinic (P2₁/c) crystal.", "r²SCAN+rVV10": -352.5, "r²SCAN": -386.3, "PBEsol": -326.4, "LDA": -392.4, "one-shot HSE06": -356.4, "HSE06": -357.8}, {"member": "polar orthorhombic (Pca2₁), (010)", "note": "It lies on another cut of the crystal than the one that breaks the fewest bonds, on which it ended higher or left its phase. Like films may lie on either cut, and a difference between them can be mainly due to that. The bare film that its change counts from lies on another cut of the crystal, so that change includes rearranging the film from one cut to the other. The bare film that its change counts from is only metastable, 0.40 J/m² over one that has left the phase, in r²SCAN+rVV10.", "r²SCAN+rVV10": -325.0, "r²SCAN": -349.6, "PBEsol": -279.3, "LDA": -334.0, "one-shot HSE06": -296.9, "HSE06": -297.5}, {"member": "polar orthorhombic (Pca2₁), (100)", "note": "The bare film that its change counts from is only metastable, 0.04 J/m² over one that has left the phase, in r²SCAN+rVV10.", "r²SCAN+rVV10": -250.3, "r²SCAN": -273.5, "PBEsol": -216.8, "LDA": -262.8, "one-shot HSE06": -222.5, "HSE06": -223.3}, {"member": "tetragonal (P4₂/nmc), (001)", "note": "A film that we count as having left this phase is 0.41 J/m² lower in r²SCAN+rVV10. Any faces with which it leaves its phase are passed over, so its faces needn't be those that it has at other thicknesses. The bare film that its change counts from is only metastable, 0.13 J/m² over one that has left the phase, in r²SCAN+rVV10.", "r²SCAN+rVV10": -140.3, "r²SCAN": -157.2, "PBEsol": -103.4, "LDA": -189.0, "one-shot HSE06": -96.1, "HSE06": -99.1}, {"member": "tetragonal (P4₂/nmc), (110)", "note": "A film that we count as having left this phase is 0.22 J/m² lower in r²SCAN+rVV10. Any faces with which it leaves its phase are passed over, so its faces needn't be those that it has at other thicknesses. The bare film that its change counts from is only metastable, 0.64 J/m² over one that has left the phase, in r²SCAN+rVV10.", "r²SCAN+rVV10": -278.0, "r²SCAN": -299.4, "PBEsol": -235.2, "LDA": -299.3, "one-shot HSE06": -245.7, "HSE06": -247.2}], "agreement": {"margin": 3.0, "all methods": {"on_each_member's_sign": {"agree": 9, "disagree": 0}, "on_each_pair's_order": {"agree": 34, "disagree": 1, "too_close_to_tell": 1}}, "r²SCAN against r²SCAN+rVV10": {"on_each_member's_sign": {"agree": 9, "disagree": 0}, "on_each_pair's_order": {"agree": 35, "disagree": 1}, "mean_difference": -28.8, "mean_absolute_difference_as_percent_of_the_mean_size": 9.9, "mean_absolute_difference_in_changes_between_members_as_percent_of_their_mean_size": 13.0}, "PBEsol against r²SCAN+rVV10": {"on_each_member's_sign": {"agree": 9, "disagree": 0}, "on_each_pair's_order": {"agree": 35, "disagree": 1}, "mean_difference": 32.7, "mean_absolute_difference_as_percent_of_the_mean_size": 11.3, "mean_absolute_difference_in_changes_between_members_as_percent_of_their_mean_size": 17.2}, "LDA against r²SCAN+rVV10": {"on_each_member's_sign": {"agree": 9, "disagree": 0}, "on_each_pair's_order": {"agree": 35, "disagree": 0, "too_close_to_tell": 1}, "mean_difference": -21.3, "mean_absolute_difference_as_percent_of_the_mean_size": 7.3, "mean_absolute_difference_in_changes_between_members_as_percent_of_their_mean_size": 19.1}, "one-shot HSE06 against r²SCAN+rVV10": {"on_each_member's_sign": {"agree": 9, "disagree": 0}, "on_each_pair's_order": {"agree": 35, "disagree": 1}, "mean_difference": 17.3, "mean_absolute_difference_as_percent_of_the_mean_size": 6.9, "mean_absolute_difference_in_changes_between_members_as_percent_of_their_mean_size": 27.6}, "HSE06 against r²SCAN+rVV10": {"on_each_member's_sign": {"agree": 9, "disagree": 0}, "on_each_pair's_order": {"agree": 35, "disagree": 1}, "mean_difference": 16.0, "mean_absolute_difference_as_percent_of_the_mean_size": 6.8, "mean_absolute_difference_in_changes_between_members_as_percent_of_their_mean_size": 27.3}}}, {"quantity": "the film's gap, in eV", "methods_and_checks": ["Single points, in VASP unless another code is named, on r²SCAN+rVV10 structures that the learned potential PET-MAD searched, at 0 K with static nuclei. One-shot HSE06 is HSE06's energy and levels on r²SCAN+rVV10's orbitals, without self-consistency. The crystals' ionisation energies in HSE06, one-shot or self-consistent, against 9 from photoemission on oxides and GaN: 7% off on average (our mark is 10%), and 3 are too large in size; the changes between them are 71% off (mark 50%), and 24 of 27 go the right way. This missed our marks. A search with twice the effort, from another seed, found a lower form, by over 0.02 J/m², in 3 of 34 films with an ending or moved ions that keep their phase. The largest gain was 0.09 J/m², or 8% of their mean surface energy. The records give the forms so found, but a film with no such start may have missed as much. One-shot gaps are wider than self-consistent ones by 10% in TiO2, 32% in CeO2, and within 5% of them in our other compounds that had both."], "members": [{"member": "antipolar orthorhombic (Pbca), (100)", "note": "It lies on another cut of the crystal than the one that breaks the fewest bonds, on which it ended higher or left its phase. Like films may lie on either cut, and a difference between them can be mainly due to that. The bare film that its change counts from lies on another cut of the crystal, so that change includes rearranging the film from one cut to the other. The bare film that its change counts from is only metastable, 0.36 J/m² over one that has left the phase, in r²SCAN+rVV10.", "r²SCAN+rVV10": 4.54, "one-shot HSE06": 5.79, "HSE06": 5.69}, {"member": "monoclinic (P2₁/c), (001)", "r²SCAN+rVV10": 4.42, "one-shot HSE06": 5.63, "HSE06": 5.53}, {"member": "monoclinic (P2₁/c), (010)", "r²SCAN+rVV10": 4.42, "one-shot HSE06": 5.62, "HSE06": 5.53}, {"member": "monoclinic (P2₁/c), (100)", "note": "It lies on another cut of the crystal than the one that breaks the fewest bonds, on which it ended higher or left its phase. Like films may lie on either cut, and a difference between them can be mainly due to that. The bare film that its change counts from lies on another cut of the crystal, so that change includes rearranging the film from one cut to the other.", "r²SCAN+rVV10": 4.35, "one-shot HSE06": 5.56, "HSE06": 5.46}, {"member": "polar orthorhombic (Pca2₁), (001)", "note": "It has left its phase, as it was cut, and its middle fits the monoclinic (P2₁/c) crystal.", "r²SCAN+rVV10": 4.44, "one-shot HSE06": 5.64, "HSE06": 5.55}, {"member": "polar orthorhombic (Pca2₁), (010)", "note": "It lies on another cut of the crystal than the one that breaks the fewest bonds, on which it ended higher or left its phase. Like films may lie on either cut, and a difference between them can be mainly due to that. The bare film that its change counts from lies on another cut of the crystal, so that change includes rearranging the film from one cut to the other. The bare film that its change counts from is only metastable, 0.40 J/m² over one that has left the phase, in r²SCAN+rVV10.", "r²SCAN+rVV10": 4.62, "one-shot HSE06": 5.86, "HSE06": 5.77}, {"member": "polar orthorhombic (Pca2₁), (100)", "note": "The bare film that its change counts from is only metastable, 0.04 J/m² over one that has left the phase, in r²SCAN+rVV10.", "r²SCAN+rVV10": 4.54, "one-shot HSE06": 5.78, "HSE06": 5.69}, {"member": "tetragonal (P4₂/nmc), (001)", "note": "A film that we count as having left this phase is 0.41 J/m² lower in r²SCAN+rVV10. Any faces with which it leaves its phase are passed over, so its faces needn't be those that it has at other thicknesses. The bare film that its change counts from is only metastable, 0.13 J/m² over one that has left the phase, in r²SCAN+rVV10.", "r²SCAN+rVV10": 4.35, "one-shot HSE06": 5.67, "HSE06": 5.51}, {"member": "tetragonal (P4₂/nmc), (110)", "note": "A film that we count as having left this phase is 0.22 J/m² lower in r²SCAN+rVV10. Any faces with which it leaves its phase are passed over, so its faces needn't be those that it has at other thicknesses. The bare film that its change counts from is only metastable, 0.64 J/m² over one that has left the phase, in r²SCAN+rVV10.", "r²SCAN+rVV10": 4.72, "one-shot HSE06": 6.0, "HSE06": 5.91}], "agreement": {"margin": 0.05, "all methods": {"on_each_member's_sign": {"agree": 9, "disagree": 0}, "on_each_pair's_order": {"agree": 28, "disagree": 0, "too_close_to_tell": 8}}, "one-shot HSE06 against r²SCAN+rVV10": {"on_each_member's_sign": {"agree": 9, "disagree": 0}, "on_each_pair's_order": {"agree": 28, "disagree": 0, "too_close_to_tell": 8}, "mean_difference": 1.24, "mean_absolute_difference_as_percent_of_the_mean_size": 27.6, "mean_absolute_difference_in_changes_between_members_as_percent_of_their_mean_size": 31.3}, "HSE06 against r²SCAN+rVV10": {"on_each_member's_sign": {"agree": 9, "disagree": 0}, "on_each_pair's_order": {"agree": 28, "disagree": 0, "too_close_to_tell": 8}, "mean_difference": 1.14, "mean_absolute_difference_as_percent_of_the_mean_size": 25.3, "mean_absolute_difference_in_changes_between_members_as_percent_of_their_mean_size": 22.3}}}, {"quantity": "the crystal's ionisation energy through the film's faces, as their mean, in eV", "methods_and_checks": ["Single points, in VASP unless another code is named, on r²SCAN+rVV10 structures that the learned potential PET-MAD searched, at 0 K with static nuclei. One-shot HSE06 is HSE06's energy and levels on r²SCAN+rVV10's orbitals, without self-consistency. The crystals' ionisation energies in HSE06, one-shot or self-consistent, against 9 from photoemission on oxides and GaN: 7% off on average (our mark is 10%), and 3 are too large in size; the changes between them are 71% off (mark 50%), and 24 of 27 go the right way. This missed our marks. A search with twice the effort, from another seed, found a lower form, by over 0.02 J/m², in 3 of 34 films with an ending or moved ions that keep their phase. The largest gain was 0.09 J/m², or 8% of their mean surface energy. The records give the forms so found, but a film with no such start may have missed as much. One-shot gaps are wider than self-consistent ones by 10% in TiO2, 32% in CeO2, and within 5% of them in our other compounds that had both."], "members": [{"member": "antipolar orthorhombic (Pbca), (100)", "note": "It lies on another cut of the crystal than the one that breaks the fewest bonds, on which it ended higher or left its phase. Like films may lie on either cut, and a difference between them can be mainly due to that. The bare film that its change counts from lies on another cut of the crystal, so that change includes rearranging the film from one cut to the other. The bare film that its change counts from is only metastable, 0.36 J/m² over one that has left the phase, in r²SCAN+rVV10.", "r²SCAN+rVV10": 8.24, "one-shot HSE06": 9.0, "HSE06": 9.05}, {"member": "monoclinic (P2₁/c), (001)", "r²SCAN+rVV10": 9.42, "one-shot HSE06": 10.16, "HSE06": 10.27}, {"member": "monoclinic (P2₁/c), (010)", "r²SCAN+rVV10": 8.63, "one-shot HSE06": 9.36, "HSE06": 9.44}, {"member": "monoclinic (P2₁/c), (100)", "note": "It lies on another cut of the crystal than the one that breaks the fewest bonds, on which it ended higher or left its phase. Like films may lie on either cut, and a difference between them can be mainly due to that. The bare film that its change counts from lies on another cut of the crystal, so that change includes rearranging the film from one cut to the other.", "r²SCAN+rVV10": 7.92, "one-shot HSE06": 8.65, "HSE06": 8.69}, {"member": "polar orthorhombic (Pca2₁), (001)", "note": "It has left its phase, as it was cut, and its middle fits the monoclinic (P2₁/c) crystal."}, {"member": "polar orthorhombic (Pca2₁), (010)", "note": "It lies on another cut of the crystal than the one that breaks the fewest bonds, on which it ended higher or left its phase. Like films may lie on either cut, and a difference between them can be mainly due to that. The bare film that its change counts from lies on another cut of the crystal, so that change includes rearranging the film from one cut to the other. The bare film that its change counts from is only metastable, 0.40 J/m² over one that has left the phase, in r²SCAN+rVV10.", "r²SCAN+rVV10": 8.07, "one-shot HSE06": 8.82, "HSE06": 8.87}, {"member": "polar orthorhombic (Pca2₁), (100)", "note": "The bare film that its change counts from is only metastable, 0.04 J/m² over one that has left the phase, in r²SCAN+rVV10.", "r²SCAN+rVV10": 9.41, "one-shot HSE06": 10.16, "HSE06": 10.28}, {"member": "tetragonal (P4₂/nmc), (001)", "note": "A film that we count as having left this phase is 0.41 J/m² lower in r²SCAN+rVV10. Any faces with which it leaves its phase are passed over, so its faces needn't be those that it has at other thicknesses. The bare film that its change counts from is only metastable, 0.13 J/m² over one that has left the phase, in r²SCAN+rVV10.", "r²SCAN+rVV10": 8.72, "one-shot HSE06": 9.43, "HSE06": 9.51}, {"member": "tetragonal (P4₂/nmc), (110)", "note": "A film that we count as having left this phase is 0.22 J/m² lower in r²SCAN+rVV10. Any faces with which it leaves its phase are passed over, so its faces needn't be those that it has at other thicknesses. The bare film that its change counts from is only metastable, 0.64 J/m² over one that has left the phase, in r²SCAN+rVV10.", "r²SCAN+rVV10": 8.32, "one-shot HSE06": 9.03, "HSE06": 9.09}], "agreement": {"margin": 0.05, "all methods": {"on_each_member's_sign": {"agree": 8, "disagree": 0}, "on_each_pair's_order": {"agree": 26, "disagree": 0, "too_close_to_tell": 2}}, "one-shot HSE06 against r²SCAN+rVV10": {"on_each_member's_sign": {"agree": 8, "disagree": 0}, "on_each_pair's_order": {"agree": 26, "disagree": 0, "too_close_to_tell": 2}, "mean_difference": 0.735, "mean_absolute_difference_as_percent_of_the_mean_size": 8.6, "mean_absolute_difference_in_changes_between_members_as_percent_of_their_mean_size": 3.3}, "HSE06 against r²SCAN+rVV10": {"on_each_member's_sign": {"agree": 8, "disagree": 0}, "on_each_pair's_order": {"agree": 26, "disagree": 0, "too_close_to_tell": 2}, "mean_difference": 0.809, "mean_absolute_difference_as_percent_of_the_mean_size": 9.4, "mean_absolute_difference_in_changes_between_members_as_percent_of_their_mean_size": 6.2}}}, {"quantity": "the energy of the change from the bare film, against free HF and H2O at 0 K, in eV for each (O replaced by 2 F)", "methods_and_checks": ["Single points, in VASP unless another code is named, on r²SCAN+rVV10 structures that the learned potential PET-MAD searched, at 0 K with static nuclei. One-shot HSE06 is HSE06's energy and levels on r²SCAN+rVV10's orbitals, without self-consistency. It hasn't been checked against measurements. A search with twice the effort, from another seed, found a lower form, by over 0.02 J/m², in 3 of 34 films with an ending or moved ions that keep their phase. The largest gain was 0.09 J/m², or 8% of their mean surface energy. The records give the forms so found, but a film with no such start may have missed as much."], "members": [{"member": "antipolar orthorhombic (Pbca), (100)", "note": "It lies on another cut of the crystal than the one that breaks the fewest bonds, on which it ended higher or left its phase. Like films may lie on either cut, and a difference between them can be mainly due to that. The bare film that its change counts from lies on another cut of the crystal, so that change includes rearranging the film from one cut to the other. The bare film that its change counts from is only metastable, 0.36 J/m² over one that has left the phase, in r²SCAN+rVV10.", "r²SCAN+rVV10": -2.911, "r²SCAN": -2.831, "PBEsol": -2.494, "LDA": -2.805, "one-shot HSE06": -2.597, "HSE06": -2.596}, {"member": "monoclinic (P2₁/c), (001)", "r²SCAN+rVV10": -2.392, "r²SCAN": -2.298, "PBEsol": -2.098, "LDA": -2.438, "one-shot HSE06": -2.086, "HSE06": -2.088}, {"member": "monoclinic (P2₁/c), (010)", "r²SCAN+rVV10": -2.287, "r²SCAN": -2.211, "PBEsol": -1.978, "LDA": -2.305, "one-shot HSE06": -1.997, "HSE06": -2.001}, {"member": "monoclinic (P2₁/c), (100)", "note": "It lies on another cut of the crystal than the one that breaks the fewest bonds, on which it ended higher or left its phase. Like films may lie on either cut, and a difference between them can be mainly due to that. The bare film that its change counts from lies on another cut of the crystal, so that change includes rearranging the film from one cut to the other.", "r²SCAN+rVV10": -2.904, "r²SCAN": -2.832, "PBEsol": -2.508, "LDA": -2.816, "one-shot HSE06": -2.622, "HSE06": -2.623}, {"member": "polar orthorhombic (Pca2₁), (010)", "note": "It lies on another cut of the crystal than the one that breaks the fewest bonds, on which it ended higher or left its phase. Like films may lie on either cut, and a difference between them can be mainly due to that. The bare film that its change counts from lies on another cut of the crystal, so that change includes rearranging the film from one cut to the other. The bare film that its change counts from is only metastable, 0.40 J/m² over one that has left the phase, in r²SCAN+rVV10.", "r²SCAN+rVV10": -2.916, "r²SCAN": -2.839, "PBEsol": -2.5, "LDA": -2.81, "one-shot HSE06": -2.608, "HSE06": -2.608}, {"member": "polar orthorhombic (Pca2₁), (100)", "note": "The bare film that its change counts from is only metastable, 0.04 J/m² over one that has left the phase, in r²SCAN+rVV10.", "r²SCAN+rVV10": -2.358, "r²SCAN": -2.259, "PBEsol": -2.045, "LDA": -2.368, "one-shot HSE06": -2.021, "HSE06": -2.022}, {"member": "tetragonal (P4₂/nmc), (001)", "note": "A film that we count as having left this phase is 0.41 J/m² lower in r²SCAN+rVV10. Any faces with which it leaves its phase are passed over, so its faces needn't be those that it has at other thicknesses. The bare film that its change counts from is only metastable, 0.13 J/m² over one that has left the phase, in r²SCAN+rVV10.", "r²SCAN+rVV10": -2.067, "r²SCAN": -1.954, "PBEsol": -1.746, "LDA": -2.184, "one-shot HSE06": -1.703, "HSE06": -1.709}, {"member": "tetragonal (P4₂/nmc), (110)", "note": "A film that we count as having left this phase is 0.22 J/m² lower in r²SCAN+rVV10. Any faces with which it leaves its phase are passed over, so its faces needn't be those that it has at other thicknesses. The bare film that its change counts from is only metastable, 0.64 J/m² over one that has left the phase, in r²SCAN+rVV10.", "r²SCAN+rVV10": -2.913, "r²SCAN": -2.812, "PBEsol": -2.55, "LDA": -2.943, "one-shot HSE06": -2.599, "HSE06": -2.598}], "agreement": {"margin": 0.03, "all methods": {"on_each_member's_sign": {"agree": 8, "disagree": 0}, "on_each_pair's_order": {"agree": 21, "disagree": 0, "too_close_to_tell": 7}}, "r²SCAN against r²SCAN+rVV10": {"on_each_member's_sign": {"agree": 8, "disagree": 0}, "on_each_pair's_order": {"agree": 22, "disagree": 0, "too_close_to_tell": 6}, "mean_difference": 0.089, "mean_absolute_difference_as_percent_of_the_mean_size": 3.4, "mean_absolute_difference_in_changes_between_members_as_percent_of_their_mean_size": 4.4}, "PBEsol against r²SCAN+rVV10": {"on_each_member's_sign": {"agree": 8, "disagree": 0}, "on_each_pair's_order": {"agree": 22, "disagree": 0, "too_close_to_tell": 6}, "mean_difference": 0.354, "mean_absolute_difference_as_percent_of_the_mean_size": 13.6, "mean_absolute_difference_in_changes_between_members_as_percent_of_their_mean_size": 15.0}, "LDA against r²SCAN+rVV10": {"on_each_member's_sign": {"agree": 8, "disagree": 0}, "on_each_pair's_order": {"agree": 22, "disagree": 0, "too_close_to_tell": 6}, "mean_difference": 0.00987, "mean_absolute_difference_as_percent_of_the_mean_size": 2.5, "mean_absolute_difference_in_changes_between_members_as_percent_of_their_mean_size": 23.9}, "one-shot HSE06 against r²SCAN+rVV10": {"on_each_member's_sign": {"agree": 8, "disagree": 0}, "on_each_pair's_order": {"agree": 21, "disagree": 0, "too_close_to_tell": 7}, "mean_difference": 0.314, "mean_absolute_difference_as_percent_of_the_mean_size": 12.1, "mean_absolute_difference_in_changes_between_members_as_percent_of_their_mean_size": 7.5}, "HSE06 against r²SCAN+rVV10": {"on_each_member's_sign": {"agree": 8, "disagree": 0}, "on_each_pair's_order": {"agree": 21, "disagree": 0, "too_close_to_tell": 7}, "mean_difference": 0.313, "mean_absolute_difference_as_percent_of_the_mean_size": 12.1, "mean_absolute_difference_in_changes_between_members_as_percent_of_their_mean_size": 7.4}}}, {"quantity": "the mean surface stress, in N/m", "methods_and_checks": ["Single points, in VASP unless another code is named, on r²SCAN+rVV10 structures that the learned potential PET-MAD searched, at 0 K with static nuclei. One-shot HSE06 is HSE06's energy and levels on r²SCAN+rVV10's orbitals, without self-consistency. It hasn't been checked against measurements. A search with twice the effort, from another seed, found a lower form, by over 0.02 J/m², in 3 of 34 films with an ending or moved ions that keep their phase. The largest gain was 0.09 J/m², or 8% of their mean surface energy. The records give the forms so found, but a film with no such start may have missed as much."], "members": [{"member": "antipolar orthorhombic (Pbca), (100)", "note": "It lies on another cut of the crystal than the one that breaks the fewest bonds, on which it ended higher or left its phase. Like films may lie on either cut, and a difference between them can be mainly due to that. The bare film that its change counts from lies on another cut of the crystal, so that change includes rearranging the film from one cut to the other. The bare film that its change counts from is only metastable, 0.36 J/m² over one that has left the phase, in r²SCAN+rVV10.", "r²SCAN+rVV10": 0.6}, {"member": "monoclinic (P2₁/c), (001)", "r²SCAN+rVV10": -0.6}, {"member": "monoclinic (P2₁/c), (010)", "r²SCAN+rVV10": 0.0}, {"member": "monoclinic (P2₁/c), (100)", "note": "It lies on another cut of the crystal than the one that breaks the fewest bonds, on which it ended higher or left its phase. Like films may lie on either cut, and a difference between them can be mainly due to that. The bare film that its change counts from lies on another cut of the crystal, so that change includes rearranging the film from one cut to the other.", "r²SCAN+rVV10": 0.64}, {"member": "polar orthorhombic (Pca2₁), (001)", "note": "It has left its phase, as it was cut, and its middle fits the monoclinic (P2₁/c) crystal."}, {"member": "polar orthorhombic (Pca2₁), (010)", "note": "It lies on another cut of the crystal than the one that breaks the fewest bonds, on which it ended higher or left its phase. Like films may lie on either cut, and a difference between them can be mainly due to that. The bare film that its change counts from lies on another cut of the crystal, so that change includes rearranging the film from one cut to the other. The bare film that its change counts from is only metastable, 0.40 J/m² over one that has left the phase, in r²SCAN+rVV10.", "r²SCAN+rVV10": 0.66}, {"member": "polar orthorhombic (Pca2₁), (100)", "note": "The bare film that its change counts from is only metastable, 0.04 J/m² over one that has left the phase, in r²SCAN+rVV10.", "r²SCAN+rVV10": -0.1}, {"member": "tetragonal (P4₂/nmc), (001)", "note": "A film that we count as having left this phase is 0.41 J/m² lower in r²SCAN+rVV10. Any faces with which it leaves its phase are passed over, so its faces needn't be those that it has at other thicknesses. The bare film that its change counts from is only metastable, 0.13 J/m² over one that has left the phase, in r²SCAN+rVV10.", "r²SCAN+rVV10": -3.3}, {"member": "tetragonal (P4₂/nmc), (110)", "note": "A film that we count as having left this phase is 0.22 J/m² lower in r²SCAN+rVV10. Any faces with which it leaves its phase are passed over, so its faces needn't be those that it has at other thicknesses. The bare film that its change counts from is only metastable, 0.64 J/m² over one that has left the phase, in r²SCAN+rVV10.", "r²SCAN+rVV10": -0.46}]}, {"quantity": "the vacuum's level beside the polarisation's negative face, over that beside its positive one, in eV", "methods_and_checks": ["Single points, in VASP unless another code is named, on r²SCAN+rVV10 structures that the learned potential PET-MAD searched, at 0 K with static nuclei. One-shot HSE06 is HSE06's energy and levels on r²SCAN+rVV10's orbitals, without self-consistency. It hasn't been checked against measurements. A search with twice the effort, from another seed, found a lower form, by over 0.02 J/m², in 3 of 34 films with an ending or moved ions that keep their phase. The largest gain was 0.09 J/m², or 8% of their mean surface energy. The records give the forms so found, but a film with no such start may have missed as much."], "members": [{"member": "polar orthorhombic (Pca2₁), (001)", "note": "It has left its phase, as it was cut, and its middle fits the monoclinic (P2₁/c) crystal.", "r²SCAN+rVV10": 0.0, "r²SCAN": 0.0, "PBEsol": 0.0, "LDA": 0.0}, {"member": "polar orthorhombic (Pca2₁), (100)", "note": "The bare film that its change counts from is only metastable, 0.04 J/m² over one that has left the phase, in r²SCAN+rVV10.", "r²SCAN+rVV10": 0.11, "r²SCAN": 0.11, "PBEsol": 0.09, "LDA": 0.1}], "agreement": {"margin": 0.05, "all methods": {"on_each_member's_sign": {"agree": 1, "disagree": 0, "too_close_to_tell": 1}, "on_each_pair's_order": {"agree": 1, "disagree": 0}}, "r²SCAN against r²SCAN+rVV10": {"on_each_member's_sign": {"agree": 1, "disagree": 0, "too_close_to_tell": 1}, "on_each_pair's_order": {"agree": 1, "disagree": 0}, "mean_difference": 0.0, "mean_absolute_difference_as_percent_of_the_mean_size": 0.0, "mean_absolute_difference_in_changes_between_members_as_percent_of_their_mean_size": 0.0}, "PBEsol against r²SCAN+rVV10": {"on_each_member's_sign": {"agree": 1, "disagree": 0, "too_close_to_tell": 1}, "on_each_pair's_order": {"agree": 1, "disagree": 0}, "mean_difference": -0.01, "mean_absolute_difference_as_percent_of_the_mean_size": 18.2, "mean_absolute_difference_in_changes_between_members_as_percent_of_their_mean_size": 18.2}, "LDA against r²SCAN+rVV10": {"on_each_member's_sign": {"agree": 1, "disagree": 0, "too_close_to_tell": 1}, "on_each_pair's_order": {"agree": 1, "disagree": 0}, "mean_difference": -0.005, "mean_absolute_difference_as_percent_of_the_mean_size": 9.1, "mean_absolute_difference_in_changes_between_members_as_percent_of_their_mean_size": 9.1}}}, {"quantity": "the polar shift in the film's middle, as a percentage of the crystal's", "methods_and_checks": ["Single points, in VASP unless another code is named, on r²SCAN+rVV10 structures that the learned potential PET-MAD searched, at 0 K with static nuclei. One-shot HSE06 is HSE06's energy and levels on r²SCAN+rVV10's orbitals, without self-consistency. It hasn't been checked against measurements. A search with twice the effort, from another seed, found a lower form, by over 0.02 J/m², in 3 of 34 films with an ending or moved ions that keep their phase. The largest gain was 0.09 J/m², or 8% of their mean surface energy. The records give the forms so found, but a film with no such start may have missed as much."], "members": [{"member": "polar orthorhombic (Pca2₁), (001)", "note": "It has left its phase, as it was cut, and its middle fits the monoclinic (P2₁/c) crystal."}, {"member": "polar orthorhombic (Pca2₁), (010)", "note": "It lies on another cut of the crystal than the one that breaks the fewest bonds, on which it ended higher or left its phase. Like films may lie on either cut, and a difference between them can be mainly due to that. The bare film that its change counts from lies on another cut of the crystal, so that change includes rearranging the film from one cut to the other. The bare film that its change counts from is only metastable, 0.40 J/m² over one that has left the phase, in r²SCAN+rVV10.", "r²SCAN+rVV10": 97.0}, {"member": "polar orthorhombic (Pca2₁), (100)", "note": "The bare film that its change counts from is only metastable, 0.04 J/m² over one that has left the phase, in r²SCAN+rVV10.", "r²SCAN+rVV10": 101.0}]}]}